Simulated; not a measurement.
{"formula": "Sc2Zr2Zn", "space_group": "I4/mmm", "property": "plasma frequency and Fermi velocity", "method": {"name": "r²SCAN", "program": "The DFT code and BoltzTraP2 26.3.1", "known_error": "In our tests on 28 metals, its plasma frequencies missed the measured ones by 13% in the median and were mostly too high, most of all in the magnets Fe and FeSn, at 1.7 and 2.6 times the measured."}, "notes": ["BoltzTraP2 interpolated the bands from 1223 irreducible k-points. The sums over the Fermi surface are at 300 K, without spin–orbit coupling. The plasma frequency is Drude's, unscreened. All electrons are taken to have one mean free path λ, which isn't calculated. Correlations that make electrons heavier are left out."], "structure": {"cell": {"a": 3.206, "c": 21.007}, "sites": [["Sc", "4e", 0, 0, 0.4135], ["Zr", "4e", 0, 0, 0.196], ["Zn", "2a", 0, 0, 0]], "relaxed_in": "r²SCAN", "starting_structure": "a calculated one from the Alexandria database"}, "values": {"plasma_frequency_eV": 3.04, "rms_fermi_velocity_1e5_m_per_s": 2.72, "resistivity_times_mean_free_path_1e-16_ohm_m2": 15.6, "lowest_plasma_frequency_eV": 1.85, "highest_plasma_frequency_eV": 3.49, "resistivity_times_mean_free_path_along_best_axis_1e-16_ohm_m2": 12.1, "resistivity_times_mean_free_path_along_worst_axis_1e-16_ohm_m2": 37.5}, "ground_state": {"method": "r²SCAN", "program": "dft", "energy_above_hull_meV_per_atom": 50, "magnetic_order": "none"}, "notes_on_the_results": {"notes": ["The plasma frequency is 3.49 eV in the ab plane and 1.85 along c, with a root mean square of 3.04. On their own k-mesh, these sums have 1.04 states per eV and atom at the Fermi level.", "The resistivity times λ is 12.1 × 10⁻¹⁶ Ω m² in the ab plane and 37.5 along c, with a harmonic mean of 15.6."]}, "run_times": {"this_property": ["r²SCAN single point with band energies, 5 runs (5 atoms, 400 k-points): from 9 s (bands at 72 k-points) to 26 s (bands at 320 k-points) on 4 vCPUs, summing to 95 s.", "r²SCAN single point with band energies, 2 runs (5 atoms, 400 k-points): 7 s (bands at 456 k-points) and 36 s (bands at 1,223 k-points) on 16 vCPUs.", "BoltzTraP2, band interpolation and Boltzmann transport, 4 runs (5 atoms, 6 bands): from 4 s (72 irreducible k-points) to 17 s (1,223 irreducible k-points) on 4 vCPUs (AMD EPYC), summing to 31 s.", "Together these used 20 vCPU-minutes."]}}